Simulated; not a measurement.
{"formula": "Sc4Ir3Al", "space_group": "P4/mmm", "property": "optical response and colour of a metal", "method": {"name": "r²SCAN", "program": "dft", "known_error": "In our tests on 21 metals, its reflectance near 633 nm missed the measured one by 4 percentage points in the median, but by 19 to 28 in copper, TiN and AuAl₂, and in an earlier test by 38 in VN."}, "notes": ["The spectrum is that of independent particles, without local fields or spin–orbit coupling. The free electrons' damping isn't calculated, but taken as 0.1 eV. The transitions between bands are smeared by 0.1 eV, and their lifetimes, which would smooth peaks and dips, are left out.", "A reflectance is a flat surface's at normal incidence, and the colour is that of its mirror reflection in daylight. They and ε are means over polarisations. The film is free-standing and has that mean ε, and the sunlight is AM1.5G. The sphere is far smaller than the wavelength, and a value for a range is a mean over photon energy. The dip is the lowest clear local minimum from 390 to 750 nm, and its place is only rough.", "These are the figures of the magnetic order that is given, and can change much with that order. The plasma energy and colour can be far off if the moments are false.", "The lowest plasmon is taken as the first energy at which ε₁ rises through zero with an ε₂ under 2, or under 5 if that zero is sharp. The strongest peak of energy loss can lie far higher. Over 8 eV ε₁ often grazes zero, so the plasmon can be many eV wide, and another zero could have counted. Its energy hasn't been tested against measurement."], "caution": "The crystal's structure or ground state is in some doubt; see the notes after the results.", "values": {"unscreened_plasma_energy_of_free_electrons_eV": 3.45, "least_unscreened_plasma_energy_over_polarisations_eV": 2.78, "polarisation_of_plasmon_and_onset": "across c", "lowest_plasmon_eV": 13.49, "interband_onset_eV": null, "reflectance_percent": {"450 nm": 32, "550 nm": 43, "633 nm": 56, "650 nm": 57}, "permittivity_at_633_nm": {"ε1": -5.1, "ε2": 13}, "dip_in_reflectance": {"wavelength_nm": 460, "reflectance_percent": 31}, "interband_ε2": {"0.5 eV": 44, "0.75 eV": 42, "1 eV": 57, "1.25 eV": 40, "1.5 eV": 24, "2 eV": 12, "3 eV": 9.8, "5 eV": 15}, "plasmonic_quality_−ε1/ε2_at_633_nm": 0.4, "colour_CIELAB": {"L*": 72, "a*": 7, "b*": 14, "C*": 16}, "sunlight_absorbed_by_an_opaque_piece_percent": 44, "daylight_through_a_10_nm_film_percent": 41, "width_of_hyperbolic_range_eV": 0.0, "absorption_of_a_small_sphere_in_water_um2_per_um3": {"400 to 700 nm": 18, "700 to 1350 nm": 4.8}, "mean_interband_ε2_from_800_to_2500_nm": 42}, "structure": {"cell": {"a": 4.605, "c": 6.457}, "sites": [["Sc", "4i", 0, 0.5, 0.2435], ["Ir", "1a", 0, 0, 0], ["Ir", "1b", 0, 0, 0.5], ["Ir", "1c", 0.5, 0.5, 0], ["Al", "1d", 0.5, 0.5, 0.5]], "relaxed_in": "r²SCAN", "starting_structure": "a calculated one from the Alexandria database"}, "ground_state": {"method": "r²SCAN", "program": "dft", "energy_above_hull_meV_per_atom": 60, "magnetic_order": "ferromagnetic", "kind_of_order_is_decided_in_this_method": false}, "notes_on_the_results": {"notes": ["The free electrons' plasma energy is 3.45 eV (3.7 across c and 2.8 along c). The plasmon is given for light polarised across c, where the crystal conducts best. That polarisation's ε₁ first rises through zero at 0.65 eV, but with an ε₂ of 48 that is too damped to count as a plasmon. The lowest zero that is sharp, or has little loss, is the plasmon at 13.49 eV.", "Up to 8 eV, the mean ε₂ of the transitions between bands has local peaks of 57 at 1.0 eV and 18 at 4.6 eV. For light polarised across c, the ε₂ of the transitions between bands is already over 1 at 0.3 eV, the lowest energy that is looked at, so no onset is given. A clear window, in which it stays under 1 just above the plasmon, is looked for only where the plasmon lies under 5 eV.", "At 633 nm, depending on the polarisation, it reflects 53% across c and 60% along c, a contrast of 7 points.", "Between 0.5 and 5 eV, a small sphere of it in water absorbs with its most prominent peak at 2.31 eV, where its cross-section for each volume is 23 μm² per μm³ and ε is −0.79 + 9.6i for the polarisation that absorbs most. By 5 eV that cross-section has risen further, to 35. The sphere's plasmon needs ε₁ near −3.5 and a small ε₂.", "From 0.44 eV to 0.65 eV, ε₁ is negative for one polarisation and positive for another, and that is the widest of several such stretches. But to count as hyperbolic it has to be larger in size than ε₂ in both, and no such range is 0.05 eV wide. Within that stretch it comes nearest at 0.54 eV, where ε is −12 + 54i across c and 11 + 44i along c.", "The remaining notes are on the crystal's structure and ground state.", "The magnetic order is undecided, since the lowest states are too close to rank with confidence. DFT often gives a metal weak moments that the real one lacks, so this one's may not be real."]}, "run_times": {"this_property": ["r²SCAN single point with independent-particle optics (8 atoms, 640 k-points, 320-point k-mesh for the optics, 127 bands, k·p interpolation between the k-points, spin-polarised): 3.7 min on 4 vCPUs (AMD EPYC)."]}}